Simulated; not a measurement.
{"formula": "CoAgZn2", "space_group": "P4/mmm", "property": "magnetic ground state among collinear orders", "method": {"name": "r²SCAN", "program": "dft", "known_error": "On metals of V to Ni other than oxides and halides in our tests, it told rightly whether a magnet has a net moment or is an antiferromagnet in 82 of 96, made strong magnets' net moments 14% too large on average, and gave moments to 13 of 22 that have no magnetic order. Its competing phases and elements may have used any of our builds. Put on one zero, their energies agreed within 0.13 meV per atom in nine of ten, but about one magnetic run in fifty ended in another state."}, "notes": ["The moments are spins alone, and a site's is that within a sphere whose radius is about 0.4 of its atom's shortest bond.", "r²SCAN puts the magnetic metals Cr, Fe and Co too low in energy beside many of their compounds, so one that has been made can seem unstable, most of all where that element is among its competing phases.", "Plain r²SCAN's moments in the antiferromagnetic metals that we tested were about right where the measured ones are large, but 1 to 2 μB too high where those are about 2 μB or less. Plain r²SCAN also gives moments, small or large, to many metals that have no magnetic order."], "caution": "Some of these results are doubtful; see the notes after them.", "structure": {"cell": {"a": 2.961, "c": 6.263}, "sites": [["Co", "1a", 0, 0, 0], ["Ag", "1b", 0, 0, 0.5], ["Zn", "2h", 0.5, 0.5, 0.2157]], "relaxed_in": "r²SCAN", "starting_structure": "a calculated one from the Alexandria database"}, "values": {"magnetic_order": "antiferromagnetic", "kind_of_order_is_decided_in_this_method": true, "net_moment_μB_per_formula_unit": 0.0, "site_moments_μB": {"Co": [1.52, -1.52]}, "list_of_orders": [{"order": "the ground state's order (spins opposed in all of the Co–Co pairs at 2.96 Å and none at 6.26 Å)", "energy_meV_per_magnetic_atom": -123}, {"order": "spins opposed in all of the Co–Co pairs at 2.96 Å and all at 6.26 Å", "energy_meV_per_magnetic_atom": -109}, {"order": "spins opposed in half of the Co–Co pairs at 2.96 Å and none at 6.26 Å", "energy_meV_per_magnetic_atom": -84}, {"order": "parallel spins", "energy_meV_per_magnetic_atom": 0}]}, "ground_state": {"method": "r²SCAN", "program": "dft", "energy_above_hull_meV_per_atom": 52}, "notes_on_the_results": {"notes": ["By their coarse meshes of k-points, the list's energies can be several meV off.", "Spins are opposed in all of the Co–Co pairs at 2.96 Å and in none at 4.19 Å. The spins form alternating (110) layers, 2.1 Å apart.", "This is the lowest state found from 19 collinear starts. The list's distances and energies, per Co, are from rougher runs with fewer k-points, on one structure close to the final one. With the two compared states relaxed and with the full k-points, this state lies 89 meV per Co below parallel spins. The list leaves out further states, from +92 up."]}}